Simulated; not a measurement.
{"formula": "SrVO3", "space_group": "P2_1/m", "property": "vacancy", "of": {"defect": "Sr vacancy", "charge": 0}, "method": {"name": "r²SCAN+U (U = 1 eV on V) supercell, relaxed in a fixed cell", "program": "dft", "known_error": ""}, "notes": ["It is in a ferromagnetic supercell of 80 atoms that repeats every 10.9 Å.", "In the compound the chemical potential of Sr is at most its element's, and wherever it is lower, the vacancy costs less by as much.", "Only the neutral defect was calculated, though in a crystal with a gap a charged one may cost less.", "The remaining notes are on the crystal's structure and ground state.", "r²SCAN+U can choose the wrong magnetic order, or give one to a crystal that really has none.", "A U can give moments to a compound with one d electron that really has none, as it does the metal SrVO₃, and VO₂, whose ions really pair."], "caution": "The crystal's structure or ground state is in some doubt; see the notes after the results.", "values": {"formation_energy_with_its_atom_put_in_its_element_eV": 6.18, "element_as": "fcc Sr (space group Fm-3m, ferromagnetic in r²SCAN, unlike the real metal; the moments lower that metal by about 8 meV per Sr atom)", "change_of_net_moment_muB": -2.0}, "structure": {"cell": {"a": 5.842, "b": 4.006, "c": 6.907, "beta": 110.38}, "sites": [["Sr", "2e", 0.0145, 0.25, 0.2623], ["V", "2e", 0.4976, 0.25, 0.8392], ["O", "2e", 0.2082, 0.25, 0.6437], ["O", "2e", 0.5169, 0.25, 0.1178], ["O", "2e", 0.7943, 0.25, 0.8355]], "relaxed_in": "r²SCAN+U (U = 1 eV on V)", "starting_structure": "a calculated one from the Open Quantum Materials Database"}, "ground_state": {"method": "r²SCAN+U", "program": "dft", "energy_above_hull_meV_per_atom": 24, "magnetic_order": "ferromagnetic", "kind_of_order_is_decided_in_this_method": false}, "notes_on_the_results": {"notes": ["Relaxing moves the nearest atoms: 7 O by 0.07 to 0.45 Å outwards.", "The crystal's gap in r²SCAN+U is 1.13 eV, and the vacancy leaves 2.0 empty states in it, about 0.6 eV above the valence band. Further empty levels lie down to about 0.1 eV under the conduction band.", "If Sr's charge in the crystal is +2, as was assumed, its vacancy leaves two holes. A U can hold them on single atoms, so relaxations were started with them on chosen atoms, and with none chosen. In the lowest, they go mainly to 1 V at 3.5 Å and 1 V at 3.7 Å from the empty site. The moment within those atoms' spheres is 0.1 μB, against 0.8 in the crystal. Of the three starts, one ended in that state. The start on 1 V at 3.4 Å and 1 V at 4.7 Å ended with them partly on 1 V at 3.4 Å, 0.07 eV higher. The start with none chosen ended with them partly on 1 V at 3.4 Å, 0.07 eV higher. No start put a lone hole on a single anion. Other placements may be lower.", "A learned potential (PET-OMat) gave DFT its first guess, and found no other low minimum by pushing the atoms around this vacancy. Two further starting structures for DFT had a new bond between two of the vacancy's anions. One of those gave the lowest form, though those anions moved apart again. Also relaxed: the same site from its first guess, 0.07 eV higher (its largest move is O's 0.57 Å).", "The remaining notes are on the crystal's structure and ground state.", "The crystal lies 24 meV per atom above another structure of this formula, one built by analogy with a form of CaVO₃, in space group Cmmm.", "Another structure of this formula, a measured one (COD 1512117) in space group Pm-3m, lies 12 meV per atom below the crystal.", "The magnetic order is undecided, since the lowest states are too close to rank with confidence.", "The gap depends on the order: in r²SCAN+U and on the same k-points, another state, with opposed spins and no net moment, has a gap that is 0.08 eV wider."]}, "run_times": {"this_property": ["The learned potential PET-OMat, relaxations of a supercell with a vacancy (79 atoms, 1 defect position): 94 s on 16 vCPUs (AMD EPYC).", "r²SCAN+U relaxation in a fixed cell, 10 runs (9 k-points, spin-polarised): from 96 s (80 atoms, 5 steps) to 11 min (79 atoms, 14 steps) on 16 vCPUs (AMD EPYC), summing to 60 min.", "r²SCAN+U single point, 2 runs (10 atoms, spin-polarised): 14 s (72 k-points) and 16 s (144 k-points) on 4 vCPUs (AMD EPYC).", "r²SCAN+U single point, 4 runs (79 atoms, 18 k-points, spin-polarised): 53 to 99 s each on 16 vCPUs (AMD EPYC), summing to 5.5 min.", "Together these used 18 vCPU-hours.", "Its runs, timed or not, include those on the perfect crystal, but not any shared ones behind its element's energy."]}}